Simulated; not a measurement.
{"formula": "Ho7FeI12", "space_group": "R-3", "property": "refractive index and optical absorption", "method": {"name": "r²SCAN+rVV10 by independent particles, moved to HSE06's gap, without excitons, local fields, phonons or spin–orbit coupling", "program": "our DFT code", "known_error": "We have no test on magnets or with 4f electrons held in the core, and in our tests on 54 other crystals with direct gaps over 1.2 eV, it missed the refractive index measured below the gap by 3% on average."}, "notes": ["Spin–orbit coupling, which is left out, may change the gap and this spectrum.", "HSE06 can hold up moments and open a false gap in a compound that is really a metal, as many with one d electron or a mixed valence are.", "The onsets share the error of HSE06's gap. In our tests on 44 magnetic insulators of 3d metals, HSE06 missed the measured gap, mostly an edge of absorption, by 0.7 eV on average, and was usually too wide.", "Coordinates of k are in the reciprocal axes of the conventional cell.", "The remaining notes are on the crystal's structure and ground state.", "Ho is calculated as trivalent, with its 4f electrons held in the core, so their moment and levels are left out. Its PAW file is pslibrary's, regenerated with an added f projector that was set by agreement with VASP.", "Without a U, the gap in r²SCAN+rVV10 of a compound with moments on an open d shell can be several times too narrow.", "r²SCAN+rVV10 can choose the wrong magnetic order, or give one to a crystal that really has none."], "caution": "Some of these results are doubtful; see the notes after them.", "structure": {"cell": {"a": 15.264, "c": 10.596}, "sites": [["Ho", "3a", 0, 0, 0], ["Ho", "18f", 0.0432, 0.1559, 0.3645], ["Fe", "3b", 0, 0, 0.5], ["I", "18f", 0.0168, 0.587, 0.1609], ["I", "18f", 0.0508, 0.1809, 0.8379]], "relaxed_in": "r²SCAN+rVV10", "starting_structure": "a measured one from the Crystallography Open Database"}, "values": {"refractive_index_at_long_wavelengths": 2.76, "electronic_permittivity": 7.59, "refractive_index_at_589_nm": 2.74, "refractive_index_at_589_nm_by_polarisation": {"across c": 2.76, "along c": 2.72}, "birefringence_at_long_wavelengths": 0.242, "birefringence_at_589_nm": 0.171, "abbe_number": null, "onset_of_direct_absorption_at_1_per_μm_eV": 0.6, "onset_above_band_gap_eV": 0.08, "onset_of_direct_absorption_at_10_per_μm_eV": 2.23, "direct_absorption_at_589_nm_per_μm": 5.3, "efficiency_of_an_ideal_solar_cell_0.5_μm_thick_by_direct_absorption_percent": 13.8}, "ground_state": {"method": "r²SCAN+rVV10", "program": "our DFT code", "energy_above_hull_meV_per_atom": 0, "magnetic_order_without_4f_moments": "ferrimagnetic", "kind_of_order_is_decided_in_this_method": false}, "notes_on_the_results": {"notes": ["Every transition is moved up by 0.34 eV, which makes the least direct gap 0.59 eV, as in HSE06. The band gap in HSE06 is 0.52 eV, and without a phonon or the flip of a spin nothing is absorbed between the two.", "The transition across r²SCAN+rVV10's least direct gap, at a point near k = (0.22, 0.22, 0), is weak: its Kane energy 2|p|²/m is 0.06 eV, as a mean over polarisations (0.06 across c and 0.05 along c). The first transition at that point whose mean Kane energy is 1 eV or more lies 2.90 eV higher.", "The polarisations' onsets lie close together: their spread, from where one reaches 1 per μm to where all do, is 0.05 eV.", "Up to 8 eV, the mean ε₂, smoothed by 0.1 eV, has peaks of 3.5 at 0.8 eV, 2.1 at 1.3 eV, 2.6 at 2.3 eV and 5.7 at 4.2 eV.", "Light of 589 nm lies above the direct gap, so the index there is the real part of a complex one, which we haven't tested and which can change fast with the wavelength. The mean index doesn't rise from 656 nm to 486, where it is 2.64 and 2.57, so it has no Abbe number.", "Sunlight (AM1.5G) offers 66.3 mA/cm² above the band gap of 0.52 eV, of which a film 500 nm thick on a mirror, with no reflection at its front, absorbs 59.3 by direct transitions. With only the radiative loss of a perfect absorber with that gap, a film's efficiency would be 13.8%. That is as uncertain as the absorption near the edge.", "The shift exceeds the gap that it corrects, so the strength of the absorption near the edge is uncertain. Where that absorption is strong, the index is uncertain too, even at long wavelengths. In a magnet one shift for all transitions is crude, and those within an ion's own shell, which colour many such crystals, are missing. Its magnetic order, with its orbitals, has less symmetry than the given structure, and so adds to any difference between polarisations. Domains, or warmth, would average that part out. If p, d or f levels of I form a band edge, spin–orbit coupling mixes them, which can brighten a weak or forbidden transition, though not one that parity forbids. The 4f electrons of Ho are held in the core, so every transition from or to them is missing, and the real crystal can absorb light below these onsets.", "The order of its spins splits polarisations that the given structure makes alike, so the spread of the onsets is unsure, and the birefringence may owe something to that order.", "Spin–orbit coupling, which is left out, may take much of so narrow a gap or invert it, which would make this spectrum's edge false.", "The remaining notes are on the crystal's structure and ground state.", "The magnetic order is undecided, since an order that lay near or below parallel spins in rougher runs has no final run on this structure.", "A distortion to a lower symmetry strains the crystal by up to 0.4% and shifts atoms by up to 0.07 Å, which is averaged out in the structure that is given."]}, "run_times": {"this_property": ["Our DFT code, HSE06 single point with band energies, 2 runs (20 atoms, 12 k-points, spin-polarised): 25 min (bands at 10 k-points) and 32 min (bands at 14 k-points) on 32 vCPUs (AMD EPYC).", "Our DFT code, PBEsol+U single point, 6 runs (20 atoms, 8 k-points, spin-polarised): 82 s to 3.0 min each on 4 vCPUs (AMD EPYC), summing to 13 min.", "Our DFT code, PBEsol+U single point (20 atoms, 8 k-points, spin-polarised): 98 s on 16 vCPUs (AMD EPYC).", "Our DFT code, PBEsol+U search for the lowest filling of the orbitals (20 atoms, 8 k-points, spin-polarised, light settings): 7.0 min on 4 vCPUs (AMD EPYC).", "Our DFT code, HSE06 single point (20 atoms, 12 k-points, spin-polarised): 16 min on 32 vCPUs (AMD EPYC).", "Our DFT code, r²SCAN+rVV10 single point with independent-particle optics (20 atoms, 4×4×4 k-mesh, 310 bands, k·p interpolation between the k-points, spin-polarised): 5.2 min on 16 vCPUs (AMD EPYC).", "Our DFT code, r²SCAN+rVV10 single point with independent-particle optics (20 atoms, 4×4×4 k-mesh, 1 k-point for the optics, 67 empty bands, spin-polarised): 4.4 min on 16 vCPUs (AMD EPYC).", "Together these used 44 vCPU-hours."]}}